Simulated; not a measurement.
{"formula": "SrCl2", "space_group": "Fm-3m", "property": "dielectric response", "method": {"name": "r²SCAN perturbation theory for the field, and r²SCAN+rVV10 finite displacements for the vibrations, at 0 K", "program": "dft", "known_error": "In our tests against measurements, in r²SCAN, electronic permittivities of main-group and closed-shell compounds were typically 4% too high (65 crystals), and static ones under 20 were 4% off (85, mostly measured at room temperature)."}, "notes": ["The indices and the reflectance, at normal incidence, hold well below the gap and above the vibrations, and the polarisability is by Clausius and Mossotti's relation.", "The listed frequencies are harmonic, at Γ and transverse, with each degenerate set given once. Stability away from Γ wasn't calculated.", "The remaining notes are on the crystal's structure and ground state.", "A real form can lie above another if it is made at high pressure or temperature. DFT can also misrank two forms, as r²SCAN puts rutile above anatase, and hcp Co above bcc.", "The gap of a halide in r²SCAN+rVV10 is typically 25 to 35% too narrow, by our tests."], "caution": "The crystal's structure or ground state is in some doubt; see the notes after the results.", "values": {"static_permittivity": 6.96, "electronic_permittivity": 2.79, "ionic_permittivity": 4.17, "refractive_index": 1.67, "principal_refractive_indices": [1.671, 1.671, 1.671], "birefringence": 0.0, "reflectance_below_the_gap": 0.063, "electronic_polarisability_Å3_per_formula_unit": 7.5, "static_permittivity_tensor": [[6.96, 0, 0], [0, 6.96, 0], [0, 0, 6.96]], "electronic_permittivity_tensor": [[2.79, 0, 0], [0, 2.79, 0], [0, 0, 2.79]], "born_charges_e": [{"site": "Sr", "mean": 2.46}, {"site": "Cl", "mean": -1.23}], "infrared_active_frequencies_cm-1": [147], "permittivity_that_each_adds": [4.17], "other_optical_frequencies_cm-1": [189], "highest_polar_longitudinal_frequency_cm-1": 233}, "measured": ["Measured: electronic permittivity 2.72 (fluorite, low temperature).", "Measured: electronic permittivity 2.7 (fluorite, 80 K).", "Measured: electronic permittivity 2.86 (Lorentz-oscillator analysis of infrared reflectivity).", "Measured: refractive index 1.65 (at 589 nm).", "Measured: refractive index 1.6.", "Measured: static permittivity 9.19 (298 K).", "Measured: static permittivity 9.2 (fluorite, 298 K).", "Measured: zone-centre LO phonon 223 cm⁻¹ (fluorite, single crystal, 300 K, infrared reflectivity).", "Measured: zone-centre LO phonon 228 cm⁻¹ (fluorite, F1u mode, infrared)."], "structure": {"cell": {"a": 6.951}, "sites": [["Sr", "4a", 0, 0, 0], ["Cl", "8c", 0.25, 0.25, 0.25]], "relaxed_in": "r²SCAN+rVV10", "starting_structure": "a measured one from the Crystallography Open Database"}, "ground_state": {"method": "r²SCAN+rVV10", "program": "dft", "energy_above_hull_meV_per_atom": 9, "magnetic_order": "none"}, "notes_on_the_results": {"notes": ["The ions' part of the static permittivity comes from the vibration at 147 cm⁻¹, whose kinetic energy is 55% Cl and 45% Sr.", "The lowest optical vibration's kinetic energy is 55% Cl and 45% Sr, and the highest one's 100% Cl.", "The structure's symmetry forbids piezoelectricity.", "The remaining notes are on the crystal's structure and ground state.", "The crystal lies 9 meV per atom above another structure of this formula, one built by analogy with a form of EuCl₂, in space group Pnma."]}, "run_times": {"this_property": ["r²SCAN+rVV10 finite-difference Γ-point phonons with their ground state (3 atoms, 5×5×5 k-mesh): 10 s on 4 vCPUs (Intel Xeon).", "r²SCAN DFPT permittivity and Born charges with their ground state (3 atoms, 5×5×5 k-mesh, further k-points of its own for the field's response): 10 s on 4 vCPUs (AMD EPYC).", "Together these used 80 vCPU-seconds."]}}